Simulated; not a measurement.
{"material": "amorphous SiO₂/largely crystalline HfO₂ with an oxide layer of 75% Lu and 25% Zr", "family": "dipole layers between amorphous silica and largely crystalline hafnia", "design": {"dopant": "Lu", "codopant": "Zr", "share": 25}, "added_cations_1e14_per_cm2": {"Lu": 5.44, "Zr": 1.81}, "method": "Learned potentials made this structure. NEP89 quenched the two films, and PET-MAD relaxed them, and then, with every mass set to 25 u, melted the middle of the stack at 5000 K, held it at 3200 K for 4.5 ps, cooled it to 1400 K in 9 ps and then to 100 K, and relaxed it. r²SCAN at 500 eV (PAW, Γ point, dipole correction) then relaxed it for up to 12 steps, towards 0.12 eV/Å. Atoms tagged 0 stayed where the potentials put them, and those tagged 2 moved as one body. The undoped stacks' and crystalline oxides' values were calculated beforehand in the DFT code, with the same PAW files. A threshold shift is the vacuum step of a blank, which is the same stack with a layer of HfO₂, less this stack's.", "check_against_measurements": "This method missed its check: for six elements, differences between mean shifts were 0.32 V off, where 0.25 was allowed and predicting no change gives 0.44. That supports a large change's direction, and not its size. The other quantities are unchecked. No measured shift was compared for Lu. No measured shift was compared for Zr.", "limits": "There is no silicon channel, gate metal or fixed charge, and the layer was put at the interface by hand. The potentials have no explicit long-range electrostatics. PET-MAD's energies favour large dipoles more than r²SCAN's do, so it probably exaggerates differences between layers. The slab's free faces can set its gap. The melt's height is fixed by an assumed volume for each oxide, which the added thickness mostly repeats.", "note": "This is one small glass. Its step scatters from glass to glass by 0.6 to 1.2 V, depending on the layer, so only the mean of many is a prediction. A state's shares are as the DFT code divides it among the atoms, and another division would give other shares.", "zero_of_the_shifts": "The blank only adds HfO₂ to HfO₂, which should shift nothing, yet its vacuum step lies 0.26 ± 0.05 V from that of the stack with no layer, for an unknown cause. So the zero of these shifts is unsure by about that much, and those from the blank were mostly more negative than the measured ones. This layer's mean shift is negative from the blank and positive from the stack with no layer, so the calculation doesn't show which way it moves a threshold.", "threshold_shift_of_all_cells_V": {"mean": -0.255, "standard_error": 0.071, "cells": 127, "mean_from_the_stack_with_no_layer": 0.009}, "r2SCAN": {"vacuum_step_hafnia_less_silica_eV": -0.545, "slab_gap_eV": 3.828, "highest_filled_state_shares": {"O": 0.92, "Si": 0.0, "Hf": 0.08, "Lu": 0.0, "Zr": 0.0}, "lowest_empty_state_shares": {"O": 0.45, "Si": 0.02, "Hf": 0.32, "Lu": 0.05, "Zr": 0.15}, "threshold_shift_V": -1.231, "largest_force_left_eV_per_angstrom": 1.579, "dopants": {"Lu": {"effective_coordination_number": 5.08, "oxygen_bond_angstrom": 2.212, "share_of_its_oxygens_on_Si": 0.32, "share_of_its_oxygens_on_Hf": 0.79}, "Zr": {"effective_coordination_number": 4.58, "oxygen_bond_angstrom": 2.039, "share_of_its_oxygens_on_Si": 0.6, "share_of_its_oxygens_on_Hf": 0.4}}, "Si_O_Si_bridges": 41, "oxygens_on_one_Si": 14, "O_O_bonds": 0}, "structure_from_the_learned_potentials": {"cell_angstrom": [10.5, 10.5, 30.0], "elements": "O O Si O Si Si Si O O O O Si O O O O O O O Si O Si O Si O Si Si O O Si O Si O O O O O Si O O Si O Si Si O O Si O O O O Si Si O O O Si O Si O O O O O O O O Si O Si Si O O O O O Hf O O Hf Hf Hf O O Hf O O O O O Hf O O Hf Hf Hf Hf O O O O O Hf O Hf O O O Hf O O O O O O O Hf Hf Hf Hf Hf O Hf Hf O O O O O O Hf O O Hf O O O Hf O O Hf O O O O Lu Lu Lu O O O O O Lu Zr O O Lu O O O Zr O O Lu", "tags": "101011100100100101101010100100100100001110111010000001001110011101100010112121111111211222211212121111211221211222221111112121111111211112211111111111111111111111111", "positions_angstrom": [[3.428, 1.144, 10.166], [4.858, 1.587, 7.896], [4.963, 6.785, 9.812], [4.294, 5.002, 6.974], [0.283, 9.832, 13.449], [4.334, 1.24, 11.491], [5.074, 8.488, 14.753], [9.667, 4.363, 6.378], [8.791, 8.791, 8.522], [3.357, 1.012, 12.726], [9.619, 6.216, 8.042], [8.195, 3.984, 6.999], [4.622, 5.456, 10.751], [8.882, 0.385, 5.427], [7.023, 5.058, 6.643], [0.196, 0.372, 12.124], [2.601, 3.229, 6.163], [5.451, 0.06, 11.478], [9.34, 2.546, 10.817], [2.325, 1.642, 6.263], [6.994, 9.038, 12.931], [7.65, 1.052, 6.273], [2.01, 6.327, 18.002], [9.894, 7.629, 8.778], [8.738, 4.737, 13.982], [5.708, 5.776, 7.231], [1.197, 8.036, 6.502], [1.234, 8.072, 15.995], [0.794, 8.129, 8.1], [0.125, 5.529, 6.948], [4.562, 8.693, 13.211], [8.999, 10.402, 8.528], [2.305, 1.253, 7.866], [4.999, 2.731, 11.395], [0.942, 1.291, 5.521], [7.701, 0.554, 7.825], [5.988, 5.991, 8.819], [3.509, 1.893, 8.773], [5.503, 7.958, 10.811], [2.872, 6.543, 14.294], [5.539, 4.274, 11.412], [0.524, 9.231, 5.65], [5.642, 9.04, 12.027], [2.256, 7.969, 14.712], [0.389, 3.265, 13.331], [8.339, 3.732, 8.596], [10.355, 4.696, 13.845], [3.242, 3.494, 8.783], [4.696, 9.592, 7.339], [5.389, 7.23, 6.569], [7.774, 2.646, 6.22], [4.857, 0.524, 6.638], [4.173, 8.086, 7.247], [9.606, 4.967, 10.532], [3.883, 7.493, 8.741], [3.593, 0.827, 5.654], [8.558, 3.817, 10.189], [4.693, 6.666, 17.67], [9.666, 6.301, 11.432], [1.544, 5.079, 7.608], [6.196, 0.616, 5.74], [6.099, 9.634, 15.355], [7.112, 4.033, 10.959], [10.213, 7.425, 10.375], [0.556, 6.672, 5.882], [9.03, 0.191, 10.121], [9.37, 9.093, 13.704], [10.387, 0.167, 6.007], [2.803, 8.039, 6.386], [2.924, 4.26, 7.378], [9.315, 1.061, 11.455], [10.269, 0.291, 7.618], [4.972, 2.915, 21.405], [8.401, 1.033, 21.791], [6.049, 4.588, 22.749], [2.322, 1.882, 15.605], [1.774, 6.334, 23.726], [9.75, 6.475, 18.744], [8.032, 4.44, 17.712], [7.794, 10.493, 14.34], [3.815, 4.899, 18.198], [1.489, 3.269, 16.587], [5.49, 3.948, 18.223], [8.416, 8.084, 21.741], [9.46, 1.085, 23.504], [8.456, 4.673, 21.759], [5.344, 1.373, 16.964], [6.048, 1.087, 22.756], [8.246, 2.835, 23.85], [3.104, 8.086, 23.687], [6.937, 6.34, 22.131], [7.415, 8.219, 17.97], [2.918, 8.141, 19.814], [1.775, 9.831, 23.729], [3.976, 8.065, 21.84], [6.938, 2.836, 22.131], [1.28, 9.876, 20.007], [8.244, 6.33, 23.846], [4.979, 6.348, 21.264], [0.089, 2.114, 17.318], [5.2, 1.096, 19.718], [7.536, 6.348, 20.067], [9.461, 4.586, 23.491], [8.615, 6.791, 15.864], [6.694, 2.875, 17.025], [3.1, 1.083, 23.677], [0.023, 2.828, 22.788], [3.262, 4.49, 16.308], [6.938, 9.837, 22.134], [6.116, 4.227, 15.514], [2.495, 6.372, 21.884], [8.243, 9.831, 23.857], [0.022, 6.333, 22.79], [0.022, 9.831, 22.799], [6.047, 8.087, 22.758], [0.735, 4.581, 24.564], [4.044, 4.637, 21.889], [4.13, 1.074, 21.694], [6.762, 10.029, 17.396], [8.687, 4.704, 19.622], [3.972, 0.877, 18.338], [4.764, 9.486, 17.918], [9.46, 8.086, 23.5], [8.762, 8.119, 19.667], [3.102, 4.587, 23.676], [0.483, 4.818, 15.409], [0.25, 8.189, 20.417], [2.4, 9.721, 21.824], [8.544, 10.046, 16.118], [3.611, 8.624, 15.529], [3.22, 8.123, 17.826], [4.952, 9.756, 21.406], [0.734, 1.086, 24.573], [8.722, 1.022, 19.743], [2.626, 2.877, 18.253], [7.556, 9.861, 20.086], [0.203, 4.284, 19.87], [1.773, 2.832, 23.724], [0.733, 8.08, 24.571], [7.841, 2.874, 20.141], [1.588, 2.811, 20.057], [2.969, 4.659, 20.04], [7.734, 1.246, 17.977], [2.487, 2.891, 21.842], [5.666, 4.66, 12.983], [6.883, 6.275, 17.039], [7.262, 3.37, 13.748], [10.48, 6.496, 16.732], [0.229, 1.26, 20.218], [0.114, 5.967, 12.791], [2.034, 9.959, 18.039], [7.353, 1.824, 15.144], [9.834, 9.862, 18.768], [0.095, 0.087, 16.794], [4.188, 4.989, 14.561], [8.213, 6.681, 11.936], [1.558, 8.799, 13.479], [1.282, 6.337, 20.053], [0.538, 0.428, 14.615], [8.242, 1.202, 12.684], [5.855, 7.058, 14.936], [1.935, 2.009, 13.671], [3.142, 3.636, 13.687], [2.722, 1.004, 20.071], [8.0, 7.225, 13.883]]}, "structure_after_r2SCAN": {"cell_angstrom": [10.5, 10.5, 30.0], "elements": "O O Si O Si Si Si O O O O Si O O O O O O O Si O Si O Si O Si Si O O Si O Si O O O O O Si O O Si O Si Si O O Si O O O O Si Si O O O Si O Si O O O O O O O O Si O Si Si O O O O O Hf O O Hf Hf Hf O O Hf O O O O O Hf O O Hf Hf Hf Hf O O O O O Hf O Hf O O O Hf O O O O O O O Hf Hf Hf Hf Hf O Hf Hf O O O O O O Hf O O Hf O O O Hf O O Hf O O O O Lu Lu Lu O O O O O Lu Zr O O Lu O O O Zr O O Lu", "tags": "101011100100100101101010100100100100001110111010000001001110011101100010112121111111211222211212121111211221211222221111112121111111211112211111111111111111111111111", "positions_angstrom": [[3.503, 1.325, 10.25], [4.858, 1.587, 7.896], [4.933, 6.783, 9.779], [4.294, 5.002, 6.974], [0.069, 10.125, 13.433], [4.384, 1.348, 11.598], [4.643, 8.682, 14.567], [9.667, 4.363, 6.378], [8.791, 8.791, 8.522], [3.428, 1.137, 12.85], [9.619, 6.216, 8.042], [8.195, 3.984, 6.999], [4.461, 5.464, 10.651], [8.882, 0.385, 5.427], [7.023, 5.058, 6.643], [0.024, 0.654, 12.121], [2.601, 3.229, 6.163], [5.441, 0.121, 11.468], [9.191, 2.675, 10.864], [2.325, 1.642, 6.263], [6.759, 8.869, 12.947], [7.65, 1.052, 6.273], [1.474, 6.743, 17.833], [9.894, 7.629, 8.778], [8.496, 4.608, 13.84], [5.708, 5.776, 7.231], [1.197, 8.036, 6.502], [0.895, 8.382, 15.848], [0.794, 8.129, 8.1], [0.125, 5.529, 6.948], [4.268, 8.792, 12.976], [8.999, 10.402, 8.528], [2.305, 1.253, 7.866], [5.125, 2.833, 11.692], [0.942, 1.291, 5.521], [7.701, 0.554, 7.825], [5.988, 5.991, 8.819], [3.509, 1.893, 8.773], [5.48, 7.971, 10.739], [2.507, 6.772, 14.14], [5.476, 4.45, 11.412], [0.524, 9.231, 5.65], [5.501, 9.058, 11.944], [1.898, 8.189, 14.558], [0.46, 3.532, 13.921], [8.339, 3.732, 8.596], [10.093, 4.866, 13.9], [3.242, 3.494, 8.783], [4.696, 9.592, 7.339], [5.389, 7.23, 6.569], [7.774, 2.646, 6.22], [4.857, 0.524, 6.638], [4.173, 8.086, 7.247], [9.498, 5.086, 10.508], [3.883, 7.493, 8.741], [3.593, 0.827, 5.654], [8.467, 3.937, 10.18], [4.13, 7.167, 17.559], [9.556, 6.4, 11.445], [1.544, 5.079, 7.608], [6.196, 0.616, 5.74], [5.665, 9.818, 15.153], [6.984, 4.192, 10.829], [10.168, 7.479, 10.378], [0.556, 6.672, 5.882], [8.976, 0.277, 10.09], [9.16, 9.418, 13.671], [10.387, 0.167, 6.007], [2.803, 8.039, 6.386], [2.924, 4.26, 7.378], [9.124, 1.173, 11.422], [10.269, 0.291, 7.618], [4.41, 3.463, 21.215], [7.81, 1.618, 21.618], [5.464, 5.128, 22.558], [2.225, 2.208, 15.684], [1.189, 6.874, 23.535], [9.19, 7.022, 18.587], [7.554, 4.859, 17.604], [7.491, 10.46, 14.21], [3.221, 5.369, 17.996], [1.021, 3.669, 16.281], [4.993, 4.561, 17.956], [7.815, 8.542, 21.551], [8.874, 1.626, 23.313], [7.858, 5.229, 21.561], [4.88, 1.852, 16.802], [5.463, 1.628, 22.566], [7.66, 3.375, 23.66], [2.519, 8.626, 23.497], [6.352, 6.88, 21.94], [6.806, 8.821, 17.894], [2.314, 8.664, 19.59], [1.19, 10.372, 23.539], [3.402, 8.612, 21.662], [6.353, 3.377, 21.941], [0.73, 10.349, 19.825], [7.658, 6.87, 23.656], [4.413, 6.893, 21.068], [-0.369, 2.585, 17.045], [4.576, 1.707, 19.466], [6.922, 6.825, 19.746], [8.876, 5.126, 23.3], [7.985, 7.076, 15.73], [6.208, 3.363, 16.965], [2.515, 1.624, 23.486], [-0.562, 3.368, 22.597], [2.827, 4.866, 16.067], [6.353, 10.378, 21.944], [5.761, 4.337, 15.243], [1.94, 6.913, 21.701], [7.658, 10.372, 23.666], [-0.563, 6.873, 22.6], [-0.563, 10.372, 22.608], [5.462, 8.628, 22.567], [0.15, 5.121, 24.373], [3.475, 5.171, 21.714], [3.56, 1.616, 21.454], [6.184, 10.57, 17.088], [8.182, 5.199, 19.48], [3.367, 1.387, 18.061], [4.167, 10.014, 17.635], [8.875, 8.626, 23.309], [8.209, 8.679, 19.525], [2.517, 5.128, 23.485], [-0.03, 5.322, 15.424], [-0.316, 8.695, 20.294], [1.833, 10.24, 21.631], [8.127, 10.261, 16.056], [3.197, 8.958, 15.298], [2.672, 8.608, 17.584], [4.385, 10.295, 21.178], [0.149, 1.626, 24.382], [8.173, 1.548, 19.593], [2.083, 3.41, 18.055], [7.035, 10.399, 20.002], [-0.326, 4.803, 19.714], [1.188, 3.373, 23.533], [0.148, 8.62, 24.38], [7.258, 3.395, 19.944], [1.06, 3.322, 19.855], [2.448, 5.16, 19.858], [7.276, 1.693, 17.769], [1.924, 3.402, 21.65], [5.669, 5.108, 12.87], [6.339, 6.805, 17.276], [6.919, 3.245, 13.589], [9.903, 6.998, 16.592], [-0.343, 1.81, 20.014], [-0.01, 5.95, 12.759], [1.417, 10.408, 17.818], [6.911, 1.799, 14.997], [9.292, 10.358, 18.653], [-0.434, 0.528, 16.678], [3.93, 5.27, 14.444], [8.13, 6.794, 11.966], [1.262, 9.018, 13.31], [0.736, 6.843, 19.876], [0.41, 0.663, 14.623], [7.963, 1.252, 12.569], [5.249, 7.188, 14.859], [2.003, 2.156, 13.788], [3.119, 3.808, 13.468], [2.134, 1.492, 19.836], [7.246, 6.773, 13.794]]}, "run_times": ["melt and quench of 2 cells with the learned potential PET-MAD, 64 runs (165 atoms): 2,137 to 4,841 s each on 4 vCPUs (AMD EPYC, Intel Xeon).", "r²SCAN relaxation, 127 runs (165 atoms): 140 to 736 s each on 16 vCPUs (AMD EPYC, Intel Xeon).", "HSE06 single point, 4 runs (165 atoms): 404 to 910 s each on 16 vCPUs (AMD EPYC, Intel Xeon)."]}